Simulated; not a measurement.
{"formula": "Ba3Pd4Bi2", "space_group": "C2/m", "property": "electric field gradients and quadrupole couplings", "method": {"name": "r²SCAN+rVV10", "program": "our DFT code", "known_error": "In our tests on 74 crystals, 83 quadrupole couplings of various elements lay typically 10% from the measured ones, and within 25% four times in five, though small ones can be far off."}, "notes": ["The gradients are for atoms at rest. Vzz is the tensor's principal value of largest size. A coupling is the size of eQVzz/h, for the isotope's tabulated quadrupole moment Q (Stone, IAEA, INDC(NDS)-0833, 2021, and for Bi arXiv:2503.19488). A site's number counts its element's sites in the structure's order. The gradients are calculated with harder PAW data than usual, which can change the gradients at elements other than Bi by about a tenth.", "Spin–orbit coupling is left out, which can move the gradients at and beside Bi. In our tests it moved some heavy elements' by next to nothing, and Bi's in Bi₂Se₃ by over half."], "caution": "Some of these results are doubtful; see the notes after them.", "values": {"sites": {"Ba1": {"Vzz_1e21_V_per_m2": -10.9, "asymmetry": 0.67, "isotope": "137Ba", "quadrupole_coupling_size_MHz": 62.1, "highest_NQR_line_MHz": 33.3}, "Ba2": {"Vzz_1e21_V_per_m2": 7.94, "asymmetry": 0.61, "isotope": "137Ba", "quadrupole_coupling_size_MHz": 45.3, "highest_NQR_line_MHz": 24.0}, "Pd1": {"Vzz_1e21_V_per_m2": 11.5, "asymmetry": 0.75, "isotope": "105Pd", "quadrupole_coupling_size_MHz": 183, "highest_NQR_line_MHz": 50.5}, "Pd2": {"Vzz_1e21_V_per_m2": 11.9, "asymmetry": 0.42, "isotope": "105Pd", "quadrupole_coupling_size_MHz": 190, "highest_NQR_line_MHz": 55.3}, "Bi": {"Vzz_1e21_V_per_m2": -44.3, "asymmetry": 0.07, "Vzz_axis": "at 78° to its shortest bond (to Pd)", "isotope": "209Bi", "quadrupole_coupling_size_MHz": 452, "highest_NQR_line_MHz": 75.3}}}, "structure": {"cell": {"a": 11.415, "b": 4.82, "c": 9.153, "beta": 97.69}, "sites": [["Ba", "2a", 0, 0, 0], ["Ba", "4i", 0.3693, 0, 0.6182], ["Pd", "4i", 0.0777, 0, 0.6284], ["Pd", "4i", 0.2507, 0, 0.9144], ["Bi", "4i", 0.332, 0, 0.2156]], "relaxed_in": "r²SCAN+rVV10", "starting_structure": "a calculated one from the Alexandria database"}, "ground_state": {"method": "r²SCAN+rVV10", "program": "our DFT code", "energy_above_hull_meV_per_atom": 50, "magnetic_order": "none"}, "notes_on_the_results": {"notes": ["By Löwdin's projections, Bi's p orbital along the axis of Vzz holds 1.35 electrons, and the two across it 1.12 each on average. These counts move charge from anions to cations, so they compare only between sites with like neighbours, and to about 0.03 electron. In our tests such counts followed large changes of a gradient, but not always those of about 10%.", "The gradient at Pd1 and Pd2 is what is left of large parts that cancel. In our repeats of gradients over 0.3 × 10²¹ V/m² that passed our other checks, our DFT code's and VASP's sizes differed by over a quarter at 3 of 36 sites of Pd and 12 of 55 of Pt.", "At Ba1, Ba2, Pd1 and Pd2, a coarser mesh of k-points may change the gradient by up to a quarter, or by 0.04 × 10²¹ V/m² where it is small."]}, "run_times": {"this_property": ["Our DFT code, r²SCAN+rVV10 single point with electric field gradients, 2 runs (9 atoms, 800 eV cutoff): 68 s (784 k-points) and 2.3 min (1,620 k-points) on 16 vCPUs (AMD EPYC).", "Our DFT code, r²SCAN+rVV10 single point (9 atoms, 400 k-points): 19 s on 16 vCPUs (AMD EPYC).", "Together these used 61 vCPU-minutes."]}}